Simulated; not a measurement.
{"formula": "Rb2Sc2ZrS6", "space_group": "C2/m", "property": "refractive index and optical absorption", "method": {"name": "r²SCAN+rVV10 by independent particles, moved to HSE06's gap, without excitons, local fields, phonons or spin–orbit coupling", "program": "dft", "known_error": "In our tests on 54 crystals with direct gaps over 1.2 eV, it missed the refractive index measured below the gap by 3% on average, while Abbe numbers were about a quarter too high, and absorption near the edge was often only half the measured."}, "notes": ["The onsets share the error of HSE06's gap. In our tests on 150 semiconductors to which it gave 1 to 4 eV, HSE06 missed the measured gap by 0.3 eV on average, and was up to about 1 eV too narrow in ionic ones.", "Coordinates of k are in the reciprocal axes of the conventional cell.", "The remaining notes are on the crystal's structure and ground state.", "The gap in r²SCAN+rVV10 is typically 20 to 30% too narrow, by our tests."], "caution": "Some of these results are doubtful; see the notes after them.", "structure": {"cell": {"a": 6.486, "b": 11.241, "c": 8.054, "beta": 105.72}, "sites": [["Rb", "4g", 0, 0.1673, 0], ["Sc", "4h", 0, 0.3332, 0.5], ["Zr", "2c", 0, 0, 0.5], ["S", "4i", 0.2706, 0, 0.3171], ["S", "8j", 0.2277, 0.1651, 0.6831]], "relaxed_in": "r²SCAN+rVV10", "starting_structure": "a calculated one from the Alexandria database"}, "values": {"refractive_index_at_long_wavelengths": 2.32, "electronic_permittivity": 5.37, "refractive_index_at_589_nm": 2.49, "refractive_index_at_589_nm_by_polarisation": {"perpendicular to the ab plane": 2.3, "along a": 2.58, "along b": 2.58}, "birefringence_at_long_wavelengths": 0.201, "birefringence_at_589_nm": 0.289, "abbe_number": null, "onset_of_direct_absorption_at_1_per_μm_eV": 3.21, "onset_above_band_gap_eV": 0.73, "onset_of_direct_absorption_at_10_per_μm_eV": 3.27, "direct_absorption_at_589_nm_per_μm": 0, "efficiency_of_an_ideal_solar_cell_0.5_μm_thick_by_direct_absorption_percent": 2.1}, "ground_state": {"method": "r²SCAN+rVV10", "program": "dft", "energy_above_hull_meV_per_atom": 0, "magnetic_order": "none"}, "notes_on_the_results": {"notes": ["Every transition is moved up by 0.67 eV, which makes the least direct gap 3.09 eV, as in HSE06. The band gap in HSE06 is 2.47 eV, and without phonons nothing is absorbed between the two.", "The transition across r²SCAN+rVV10's least direct gap, at a point near k = (0, 0.96, 0), is forbidden or nearly so: its Kane energy 2|p|²/m is under 0.01 eV. The first transition at that point whose mean Kane energy is 1 eV or more lies 0.52 eV higher.", "Some polarisation reaches 1 per μm at 3.20 eV, and at 3.38 eV all of them do, a spread of 0.18 eV. The first polarisation lies along b and the last perpendicular to the ab plane, 90° apart.", "Up to 10 eV, the mean ε₂, smoothed by 0.1 eV, has peaks of 9.8 at 3.8 eV, 7.5 at 5.9 eV and 4.1 at 9.3 eV.", "The mean index rises by 0.1693 from 656 to 486 nm, for an Abbe number of 8.8, which doesn't count, since with phonons the crystal would absorb some of that light across its indirect gap.", "Sunlight (AM1.5G) offers 6.5 mA/cm² above the band gap of 2.47 eV, of which a film 500 nm thick on a mirror, with no reflection at its front, absorbs 1.1 by direct transitions. With only the radiative loss of a perfect absorber with that gap, a film's efficiency would be 2.1%. With so indirect a gap a real film also absorbs with a phonon's help, as silicon does, and could be far more efficient."]}, "run_times": {"this_property": ["HSE06 single point with band energies (11 atoms, 36 k-points, bands at 4 k-points): 10 s on 16 vCPUs (AMD EPYC).", "r²SCAN+rVV10 single point with independent-particle optics (11 atoms, 80 k-points, 111 bands, k·p interpolation between the k-points): 39 s on 4 vCPUs (AMD EPYC).", "r²SCAN+rVV10 single point with independent-particle optics (11 atoms, 80 k-points, 1 k-point for the optics, 35 empty bands): 21 s on 4 vCPUs (AMD EPYC).", "Together these used 6.7 vCPU-minutes."]}}